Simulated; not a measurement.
{"series": "Loss of SH from MCp2(SH) as a radical, in the gas", "what_changes": "the central atom, M", "about": "These values are gathered from the members' own records, and the series may have further members that aren't given here. A pair of members is compared in the methods that have both. The methods disagree on it if two put it in opposite orders, each by more than any stated margin, and it's otherwise too close to tell if one is within that margin. Signs are counted likewise. A percentage is null where the mean size is within the margin. Agreement between methods doesn't show that they're right.", "quantities": [{"quantity": "the reaction's enthalpy at 298 K, in kJ/mol", "methods_and_checks": ["Single points, in Gaussian bases, on PBE0-D3(BJ) structures, with shared vibrational and spin–orbit terms. CCSD(T) is in a triple-zeta basis, with MP2's correction to quadruple zeta. A member may never have been made. The check that follows covers only the members that are marked as within it. On 30 measured transition metals' bond enthalpies (nearly all to F, Cl or methyl, and none of them to Zr or Hf), ωB97M-V is off by a mean of 18 kJ/mol (4.8%), and passes the marks that were set beforehand."], "members": [{"member": "ScCp2(SH)", "ωB97M-V": 371.5, "PBE0-D3(BJ)": 371.4, "r²SCAN-D4": 376.8, "ωB97M(2)": 387.8, "CCSD(T)": 386.5}, {"member": "YCp2(SH)", "note": "The DFT code warned of YCp2 in CCSD(T) (large singles), so that method's value is less sure.", "ωB97M-V": 423.3, "PBE0-D3(BJ)": 411.4, "r²SCAN-D4": 410.5, "ωB97M(2)": 413.2, "CCSD(T)": 416.4}, {"member": "LaCp2(SH)", "note": "CCSD(T) is unsure for LaCp2, whose T1 diagnostic is 0.070.", "ωB97M-V": 405.0, "PBE0-D3(BJ)": 388.8, "r²SCAN-D4": 385.4, "ωB97M(2)": 395.7, "CCSD(T)": 400.2}], "agreement": {"margin": 4.0, "all methods": {"on_each_member's_sign": {"agree": 3, "disagree": 0}, "on_each_pair's_order": {"agree": 3, "disagree": 0}}, "PBE0-D3(BJ) against ωB97M-V": {"on_each_member's_sign": {"agree": 3, "disagree": 0}, "on_each_pair's_order": {"agree": 3, "disagree": 0}, "mean_difference": -9.4, "mean_absolute_difference_as_percent_of_the_mean_size": 2.4, "mean_absolute_difference_in_changes_between_members_as_percent_of_their_mean_size": 31.1}, "r²SCAN-D4 against ωB97M-V": {"on_each_member's_sign": {"agree": 3, "disagree": 0}, "on_each_pair's_order": {"agree": 3, "disagree": 0}, "mean_difference": -9.03, "mean_absolute_difference_as_percent_of_the_mean_size": 3.1, "mean_absolute_difference_in_changes_between_members_as_percent_of_their_mean_size": 48.1}, "ωB97M(2) against ωB97M-V": {"on_each_member's_sign": {"agree": 3, "disagree": 0}, "on_each_pair's_order": {"agree": 3, "disagree": 0}, "mean_difference": -1.03, "mean_absolute_difference_as_percent_of_the_mean_size": 3.0, "mean_absolute_difference_in_changes_between_members_as_percent_of_their_mean_size": 51.0}, "CCSD(T) against ωB97M-V": {"on_each_member's_sign": {"agree": 3, "disagree": 0}, "on_each_pair's_order": {"agree": 3, "disagree": 0}, "mean_difference": 1.1, "mean_absolute_difference_as_percent_of_the_mean_size": 2.2, "mean_absolute_difference_in_changes_between_members_as_percent_of_their_mean_size": 42.3}}}, {"quantity": "the length of the bond that breaks, in Å", "methods_and_checks": ["Relaxed in PBE0-D3(BJ), in the DFT code. On 33 measured gas-phase bond lengths, PBE0-D3(BJ) is off by a mean of 0.009 Å (0.5%), and passes the marks that were set beforehand."], "members": [{"member": "ScCp2(SH)", "PBE0-D3(BJ)": 2.441}, {"member": "YCp2(SH)", "PBE0-D3(BJ)": 2.593}, {"member": "LaCp2(SH)", "PBE0-D3(BJ)": 2.733}]}]}